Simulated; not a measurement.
{"formula": "Ra2Au", "space_group": "Pnnm", "property": "optical response and colour of a metal", "method": {"name": "r²SCAN", "program": "dft", "known_error": "In our tests on 21 metals, its reflectance near 633 nm missed the measured one by 4 percentage points in the median, but by 19 to 28 in copper, TiN and AuAl₂, and in an earlier test by 38 in VN."}, "notes": ["The spectrum is that of independent particles, without local fields or spin–orbit coupling. The free electrons' damping isn't calculated, but taken as 0.1 eV. The transitions between bands are smeared by 0.1 eV, and their lifetimes, which would smooth peaks and dips, are left out.", "A reflectance is a flat surface's at normal incidence, and the colour is that of its mirror reflection in daylight. They and ε are means over polarisations. The film is free-standing and has that mean ε, and the sunlight is AM1.5G. The sphere is far smaller than the wavelength, and a value for a range is a mean over photon energy.", "r²SCAN puts the filled d bands of Au too high, so any transitions from them begin too low, in a true metal by some tenths of an eV.", "The lowest plasmon is taken as the first energy at which ε₁ rises through zero with an ε₂ under 2, or under 5 if that zero is sharp. The strongest peak of energy loss can lie far higher.", "The remaining notes are on the crystal's structure and ground state.", "Nearly all the compounds of Ra from which the hull is built are copies of like elements' compounds, so a missing competing phase is likelier than usual."], "values": {"unscreened_plasma_energy_of_free_electrons_eV": 2.53, "least_unscreened_plasma_energy_over_polarisations_eV": 2.03, "polarisation_of_plasmon_and_onset": "along b", "lowest_plasmon_eV": 3.69, "interband_onset_eV": null, "width_of_clear_window_above_plasmon_eV": 0.0, "reflectance_percent": {"450 nm": 69, "550 nm": 71, "633 nm": 62, "650 nm": 62}, "permittivity_at_633_nm": {"ε1": -8.1, "ε2": 14}, "interband_ε2": {"0.5 eV": 16, "0.75 eV": 27, "1 eV": 26, "1.25 eV": 24, "1.5 eV": 19, "2 eV": 13, "3 eV": 1.5, "5 eV": 3.1}, "plasmonic_quality_−ε1/ε2_at_633_nm": 0.6, "colour_CIELAB": {"L*": 87, "a*": -6, "b*": 0, "C*": 6}, "sunlight_absorbed_by_an_opaque_piece_percent": 40, "daylight_through_a_10_nm_film_percent": 44, "width_of_hyperbolic_range_eV": 0.0, "absorption_of_a_small_sphere_in_water_um2_per_um3": {"400 to 700 nm": 66, "700 to 1350 nm": 6.7}, "mean_interband_ε2_from_800_to_2500_nm": 24}, "structure": {"cell": {"a": 7.928, "b": 8.135, "c": 4.968}, "sites": [["Ra", "4g", 0.2808, 0.315, 0], ["Au", "2a", 0, 0, 0]], "relaxed_in": "r²SCAN", "starting_structure": "a guess, made by putting other elements into another crystal's structure, with its cell estimated from like compounds, by learned potentials and a fit to DFT's volumes"}, "ground_state": {"method": "r²SCAN", "program": "dft", "energy_above_hull_meV_per_atom": 0, "magnetic_order": "none"}, "notes_on_the_results": {"notes": ["The free electrons' plasma energy is 2.53 eV (2.7 along a, 2.8 along b and 2.0 along c). The plasmon is given for light polarised along b, where the crystal conducts best. That polarisation's ε₁ first rises through zero at 0.52 eV, but with an ε₂ of 21 that is too damped to count as a plasmon. The lowest zero that is sharp, or has little loss, is the plasmon at 3.69 eV. By axis, the lowest plasmons are: 3.42 eV (a zero at 0.50 eV is too damped) along a, 3.69 eV (a zero at 0.52 eV is too damped) along b and 3.40 eV (a zero at 0.32 eV is too damped) along c.", "Up to 8 eV, the mean ε₂ of the transitions between bands has local peaks of 26 at 0.9 eV and 4.8 at 5.5 eV. For light polarised along b, the ε₂ of the transitions between bands is already over 1 at 0.3 eV, the lowest energy that is looked at, so no onset is given. It is over 1 at the plasmon, so no clear window, in which it would stay under 1, opens there.", "At 633 nm, depending on the polarisation, it reflects 64% along a, 61% along b and 61% along c, a contrast of 4 points by the unrounded values.", "Between 0.5 and 5 eV, a small sphere of it in water absorbs with its most prominent peak at 2.88 eV, where its cross-section for each volume is 179 μm² per μm³ and ε is −3.5 + 1.3i for the polarisation that absorbs most. The sphere's plasmon needs ε₁ near −3.5 and a small ε₂.", "From 3.40 eV to 3.69 eV, ε₁ is negative for one polarisation and positive for another, and that is the widest of several such stretches. But to count as hyperbolic it has to be larger in size than ε₂ in both, and no such range is 0.05 eV wide. Within that stretch it comes nearest at 3.45 eV, where ε is 0.04 + 1.4i along a, −0.22 + 1.8i along b and 0.15 + 1.2i along c."]}, "run_times": {"this_property": ["r²SCAN single point with independent-particle optics (6 atoms, 180 k-points, 102 empty bands, k·p interpolation between the k-points): 69 min on 4 vCPUs (Intel Xeon)."]}}